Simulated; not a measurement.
{"formula": "ScAlO3", "space_group": "Pnma", "property": "core-level binding energy in X-ray photoemission", "of": {"line": "Al 2p3/2"}, "method": {"name": "HSE06 without the valence electrons' spin–orbit coupling, with a core electron taken out of one atom in a supercell of 80 atoms, and the valence electrons relaxed (ΔSCF)", "program": "dft", "known_error": "In our tests without moments, this calculation in HSE06 missed 25 measured lines of B to Ti by 0.45 eV on average, mostly on the low side."}, "notes": ["The hole leaves the supercell charged. The DFT code adds 0.56 eV for its periodic images, with the electrons' permittivity of 4.0 to 4.2 that it gives in r²SCAN.", "Counted from the valence band's top, an energy tells as much of that top as of the atom's charge, and a spectrum that is counted from the Fermi level would lie higher.", "The energies are the calculation's own, with no measured line to set their scale. In the supercell, the DFT code's search for a lower state of the electrons was off. Satellites, vibrations and surfaces are left out.", "The remaining notes are on the crystal's structure and ground state.", "The gap in r²SCAN is typically 20 to 30% too narrow, by our tests."], "structure": {"cell": {"a": 5.223, "b": 7.211, "c": 4.928}, "sites": [["Sc", "4c", 0.0695, 0.25, 0.4783], ["Al", "4a", 0, 0, 0], ["O", "4c", 0.4555, 0.25, 0.6208], ["O", "8d", 0.1948, 0.5617, 0.6916]], "relaxed_in": "r²SCAN", "starting_structure": "a measured one from the Crystallography Open Database"}, "values": {"binding_energy_from_the_valence_band_top_eV": 70.69, "counted_from": "the valence band's top"}, "ground_state": {"method": "r²SCAN", "program": "dft", "energy_above_hull_meV_per_atom": 14, "magnetic_order": "none"}, "notes_on_the_results": {"notes": ["The same calculation in plain r²SCAN gives 73.04 eV. Part of that difference is the core's own, and alike in all of the element's crystals."]}, "run_times": {"this_property": ["HSE06 single point (20 atoms, 32 k-points): 24 s on 16 vCPUs (AMD EPYC).", "r²SCAN DFPT permittivity and Born charges with their ground state (20 atoms, 72 k-points): 88 s on 16 vCPUs (Intel Xeon).", "pydefect, image-charge correction: 2 s on 4 vCPUs (AMD EPYC).", "HSE06 ΔSCF core-level binding energy from a ground state and a spin-polarised core-hole run (80 atoms, 8 k-points): 17 min on 16 vCPUs (AMD EPYC).", "r²SCAN single point (20 atoms, 32 k-points): 7 s on 4 vCPUs (AMD EPYC).", "r²SCAN ΔSCF core-level binding energy from a ground state and a spin-polarised core-hole run (80 atoms, 8 k-points): 25 s on 16 vCPUs (AMD EPYC).", "Together these used 5.1 vCPU-hours."]}}